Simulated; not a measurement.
{"material": "amorphous Al₄₆Hf₂₈Si₂₀La₆ oxide", "family": "amorphous high-κ oxides", "design": {"base": "Al", "second": "Si", "second_percent": 20, "third": "Hf", "third_percent": 28, "fourth": "La", "fourth_percent": 6, "nitrogen": 0}, "nominal_atomic_percent": {"Al": 16.79, "Hf": 10.22, "La": 2.19, "O": 63.5, "Si": 7.3}, "method": "One cell of this glass, which learned potentials quenched from the melt and DFT then relaxed. One cell's values scatter about the glass's. Springs kept the hot anions from pairing. So fast a quench leaves more disorder than a real glass has, and the composition may really crystallise or unmix. VASP then calculated the cells in r²SCAN+rVV10 at one k-point, without spin. A cell counts as relaxed if no force is over 0.15 eV/Å. A learned potential proposes how the ions follow a strain or a field, and directions in which it slides are pinned. That can leave one cell's modulus a fifth too high. The moduli are Voigt's averages, an upper bound. Neighbours are counted within 1.32 times the cation's usual distance to its three nearest anions, and their means are over the cations. The mean bond length averages each kind of bond's median. The formation energy is from the elements' crystals and molecules, whose runs had their own cutoff and k-meshes, with no correction. The electrons' responses are plain r²SCAN's. The spectrum is of independent electrons on a finer mesh, with the empty bands raised by HSE06's shift. Tauc's line is fitted where α is 30,000 to 200,000 per cm, and no gap is given where it ends well below the cells' lowest transitions. The index is at 633 nm, from ε∞ in a finite field, with that spectrum's dispersion.", "check_against_measurements": {"summary": "Against measurements on dense films and bulk glasses of oxides and oxynitrides, this method's mean error, and its root-mean-square error in a change, were: density 1% low and 5% (45 cases); Young's modulus 18% low and 21% (29 cases); index 1% high and 3% (34 cases); dielectric constant κ 3% low and 37% (76 cases); Tauc gap 13% low and 23% (31 cases, and 1 with no value). Over amorphous materials of all sorts, they were 1% high and 2% for 50 bond lengths, and 1% high and 13% for 53 coordination numbers. No formation energy or thermal conductivity was compared.", "properties": {"density": {"bar": "met", "least_change_taken_as_resolved": "12%"}, "Young's modulus": {"bar": "missed, with an error in a change of 21% (23% among films), against a bar of 11% and 64% for predicting no change", "least_change_taken_as_resolved": "26%"}, "refractive index": {"bar": "missed, with an error in a change of 4.1% among films, against a bar of 3.5% and 19% for predicting no change", "least_change_taken_as_resolved": "7%"}, "dielectric constant κ": {"bar": "missed, with an error in a change of 37% (45% among films), against a bar of 15% and 90% for predicting no change", "least_change_taken_as_resolved": "57%"}, "Tauc gap": {"bar": "missed, with an error in a change of 23%, against a bar of 9% and 39% for predicting no change", "least_change_taken_as_resolved": "26%"}, "mean bond length": {"bar": "missed, with an error in a change of 2.7% among films, against a bar of 2% and 22% for predicting no change", "least_change_taken_as_resolved": "4%"}, "mean coordination number": {"bar": "missed, with an error in a change of 13% (15% among films), against a bar of 10% and 69% for predicting no change", "least_change_taken_as_resolved": "17%"}}}, "atoms_in_the_cell": {"Al": 17, "Hf": 10, "La": 3, "O": 64, "Si": 7}, "density_g_per_cm3": 5.198, "youngs_modulus_gpa": 123.083, "mean_coordination": 5.135, "mean_bond_length_angstrom": 1.96, "formation_energy_ev_per_atom": -3.343, "static_dielectric_constant": 11.057, "refractive_index": 1.796, "tauc_gap_ev": 6.018, "bulk_modulus_gpa": 103.741, "shear_modulus_gpa": 47.257, "electronic_dielectric_constant": 3.162, "hse06_gap_between_levels_at_gamma_ev": 5.686, "failures": [], "structure_from_the_learned_potential": {"cubic_cell_side_angstrom": 10.755, "positions_angstrom": {"Al": [[8.83, 0.559, 7.489], [7.64, 4.829, 2.688], [5.511, 9.771, 5.225], [4.45, 0.287, 2.306], [1.245, 0.235, 7.844], [7.793, 2.04, 0.738], [0.812, 3.465, 3.7], [8.054, 8.693, 6.972], [3.126, 9.217, 4.201], [9.346, 7.611, 2.474], [5.42, 3.807, 0.485], [10.334, 1.723, 9.939], [0.831, 7.001, 0.384], [8.253, 3.548, 5.713], [6.636, 6.948, 4.738], [3.726, 1.931, 4.379], [10.716, 2.092, 6.022]], "Hf": [[7.816, 10.61, 2.878], [5.852, 7.932, 2.106], [0.315, 4.917, 8.985], [4.984, 4.448, 6.474], [10.7, 9.712, 4.938], [5.493, 6.641, 9.517], [9.999, 6.714, 5.757], [7.781, 9.285, 10.531], [0.841, 10.016, 1.723], [6.911, 3.062, 8.818]], "La": [[2.704, 7.511, 7.375], [3.552, 10.018, 9.905], [2.271, 2.632, 0.982]], "O": [[4.857, 2.837, 8.095], [10.626, 8.21, 1.398], [4.441, 6.862, 0.907], [9.895, 10.43, 3.072], [6.309, 4.738, 9.99], [9.039, 2.135, 6.588], [1.572, 9.748, 3.604], [0.832, 3.335, 6.928], [7.981, 8.672, 2.051], [2.918, 0.212, 1.413], [6.993, 3.873, 6.967], [0.359, 3.765, 2.04], [0.87, 8.233, 5.852], [7.481, 3.669, 4.067], [8.242, 0.267, 0.757], [6.212, 2.304, 10.698], [1.889, 6.259, 1.653], [8.126, 9.84, 8.493], [9.125, 7.796, 10.109], [2.321, 2.595, 3.539], [0.803, 5.807, 7.071], [10.371, 2.485, 4.405], [1.888, 9.492, 8.381], [8.542, 3.77, 1.358], [6.383, 9.485, 6.828], [5.198, 2.955, 4.681], [0.594, 3.168, 9.905], [10.389, 0.749, 8.467], [9.149, 5.347, 8.763], [3.668, 8.124, 2.868], [9.511, 7.639, 7.561], [4.719, 0.244, 7.849], [8.662, 2.371, 9.889], [4.67, 5.745, 7.963], [6.033, 10.041, 9.698], [3.888, 8.911, 5.72], [0.768, 0.502, 6.141], [4.073, 0.02, 4.042], [1.364, 6.522, 9.501], [4.732, 1.985, 2.571], [5.958, 8.442, 4.132], [7.172, 7.218, 8.446], [7.969, 7.435, 5.709], [6.93, 6.414, 3.045], [10.471, 5.524, 0.227], [3.401, 1.771, 6.103], [7.228, 1.785, 2.48], [2.537, 1.32, 8.538], [6.763, 0.103, 4.502], [6.581, 7.746, 0.222], [4.15, 8.039, 9.117], [5.515, 5.838, 5.312], [0.954, 4.954, 4.638], [5.762, 9.992, 1.837], [6.048, 4.087, 2.143], [7.11, 1.165, 7.927], [3.752, 3.93, 0.264], [9.083, 10.039, 6.197], [3.022, 4.687, 6.194], [9.277, 5.786, 2.462], [9.888, 7.905, 4.09], [9.221, 4.967, 5.662], [0.373, 0.745, 0.464], [2.188, 8.516, 0.672]], "Si": [[9.925, 4.648, 1.444], [3.032, 7.352, 1.555], [6.104, 2.819, 3.279], [3.865, 1.627, 7.616], [6.299, 10.5, 8.156], [1.451, 4.616, 6.132], [8.737, 6.913, 8.815]]}}, "structure_relaxed_by_dft": {"cubic_cell_side_angstrom": 10.743, "positions_angstrom": {"Al": [[8.822, 0.558, 7.482], [7.631, 4.824, 2.688], [5.506, 9.772, 5.233], [4.444, 0.284, 2.31], [1.251, 0.241, 7.833], [7.794, 2.029, 0.739], [0.813, 3.467, 3.684], [8.056, 8.682, 6.972], [3.117, 9.207, 4.207], [9.332, 7.612, 2.463], [5.421, 3.805, 0.48], [10.337, 1.721, 9.924], [0.823, 7.003, 0.372], [8.231, 3.543, 5.71], [6.632, 6.951, 4.74], [3.72, 1.931, 4.373], [10.705, 2.079, 6.001]], "Hf": [[7.785, 10.589, 2.887], [5.836, 7.911, 2.113], [0.319, 4.91, 8.974], [4.974, 4.439, 6.463], [10.687, 9.696, 4.92], [5.476, 6.628, 9.514], [9.992, 6.701, 5.745], [7.768, 9.265, 10.528], [0.839, 10.005, 1.72], [6.936, 3.076, 8.815]], "La": [[2.702, 7.497, 7.373], [3.556, 10.012, 9.896], [2.28, 2.635, 0.98]], "O": [[4.866, 2.846, 8.092], [10.607, 8.21, 1.383], [4.427, 6.835, 0.913], [9.877, 10.402, 3.067], [6.314, 4.742, 9.986], [9.025, 2.127, 6.565], [1.571, 9.738, 3.595], [0.818, 3.324, 6.921], [7.959, 8.659, 2.042], [2.919, 0.215, 1.405], [6.983, 3.875, 6.96], [0.358, 3.764, 2.027], [0.881, 8.206, 5.824], [7.476, 3.659, 4.063], [8.231, 0.261, 0.769], [6.216, 2.306, 10.677], [1.859, 6.254, 1.667], [8.121, 9.828, 8.489], [9.099, 7.762, 10.105], [2.328, 2.609, 3.525], [0.788, 5.798, 7.07], [10.378, 2.454, 4.378], [1.883, 9.486, 8.381], [8.531, 3.754, 1.353], [6.385, 9.475, 6.824], [5.188, 2.961, 4.678], [0.607, 3.163, 9.895], [10.382, 0.755, 8.447], [9.124, 5.31, 8.746], [3.668, 8.11, 2.876], [9.504, 7.619, 7.561], [4.724, 0.254, 7.833], [8.667, 2.365, 9.876], [4.66, 5.736, 7.953], [6.026, 10.038, 9.696], [3.891, 8.911, 5.722], [0.779, 0.493, 6.129], [4.051, 0.029, 4.04], [1.378, 6.514, 9.487], [4.73, 1.982, 2.567], [5.974, 8.455, 4.132], [7.153, 7.209, 8.434], [7.97, 7.43, 5.706], [6.918, 6.405, 3.049], [10.452, 5.519, 0.206], [3.396, 1.794, 6.1], [7.221, 1.777, 2.476], [2.541, 1.323, 8.543], [6.729, 0.146, 4.509], [6.557, 7.733, 0.224], [4.149, 8.034, 9.116], [5.504, 5.846, 5.31], [0.936, 4.953, 4.632], [5.752, 9.975, 1.844], [6.045, 4.083, 2.135], [7.113, 1.174, 7.927], [3.754, 3.928, 0.229], [9.075, 10.026, 6.186], [3.009, 4.688, 6.192], [9.258, 5.784, 2.443], [9.873, 7.895, 4.077], [9.208, 4.953, 5.651], [0.374, 0.74, 0.453], [2.191, 8.504, 0.682]], "Si": [[9.909, 4.642, 1.427], [3.021, 7.331, 1.569], [6.1, 2.814, 3.277], [3.867, 1.64, 7.612], [6.301, 10.492, 8.152], [1.438, 4.609, 6.127], [8.716, 6.884, 8.803]]}}, "run_times": ["melt and quench on the learned potential PET-MAD-S 1.6 (with VASP's single points, to correct its pressure), 6 runs (96 to 104 atoms): 9,882 to 11,354 s each on 4 vCPUs (AMD EPYC).", "r²SCAN+rVV10 relaxation in VASP, 6 runs (96 to 104 atoms): 275 to 551 s each on 16 vCPUs (AMD EPYC, Intel Xeon).", "r²SCAN response to a field in VASP, 4 runs (96 to 101 atoms): 1,489 to 2,055 s each on 16 vCPUs (AMD EPYC).", "r²SCAN+rVV10 force constants in VASP, 4 runs (96 to 101 atoms): 424 to 991 s each on 16 vCPUs (AMD EPYC, Intel Xeon).", "r²SCAN+rVV10 elastic constants in VASP, 6 runs (96 to 104 atoms): 784 to 2,797 s each on 16 vCPUs (AMD EPYC).", "HSE06 levels in VASP, 4 runs (96 to 101 atoms): 220 to 248 s each on 16 vCPUs (AMD EPYC).", "r²SCAN optical spectrum in VASP, 4 runs (96 to 101 atoms): 485 to 686 s each on 16 vCPUs (AMD EPYC)."]}